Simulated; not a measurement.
{"formula": "UTiBr6", "space_group": "C2/m", "property": "refractive index and optical absorption", "method": {"name": "r²SCAN+U+rVV10 by independent particles, moved to HSE06's gap, without excitons, local fields, phonons or spin–orbit coupling", "program": "dft", "known_error": "We have no test on magnets, and in our tests on 54 other crystals with direct gaps over 1.2 eV, it missed the refractive index measured below the gap by 3% on average."}, "notes": ["Spin–orbit coupling, which is left out, splits a partly filled f shell, and may change the gap and this spectrum markedly.", "HSE06 can hold up moments and open a false gap in a compound that is really a metal, as many with one d electron or a mixed valence are.", "The onsets share the error of HSE06's gap. We have no test on such magnets, and in our tests on four magnetic dioxides of actinides HSE06 missed the measured gap by 0.3 eV on average.", "The remaining notes are on the crystal's structure and ground state.", "A partly filled 5f shell has several states in r²SCAN, and a calculation can end in one that is up to 0.1 eV per atom above the lowest, with another gap and another ranking of the magnetic orders.", "The ground state's moments on uranium are the spins alone, without the orbital moments that spin–orbit coupling brings. The real moments on uranium, and their order, may be quite different, or they may vanish.", "r²SCAN puts the filled 5f levels of uranium too high and the empty ones too low, so the real gap may be much wider than r²SCAN's, as it was by 1.5 to 2 eV in our tests of three dioxides.", "r²SCAN+U+rVV10 can choose the wrong magnetic order, or give one to a crystal that really has none."], "caution": "Some of these results are doubtful; see the notes after them.", "structure": {"cell": {"a": 6.732, "b": 11.715, "c": 6.725, "beta": 109.16}, "sites": [["U", "2a", 0, 0, 0], ["Ti", "2d", 0, 0.5, 0.5], ["Br", "4i", 0.2547, 0, 0.7426], ["Br", "8j", 0.2363, 0.3366, 0.7388]], "relaxed_in": "r²SCAN+U+rVV10 (U = 1.4 eV on Ti)", "starting_structure": "a calculated one from the Alexandria database"}, "values": {"refractive_index_at_long_wavelengths": 2.34, "electronic_permittivity": 5.7, "refractive_index_at_589_nm": 1.39, "refractive_index_at_589_nm_by_polarisation": {"at 54° from a": 0.03, "along b": 1.95, "at 35° from c": 2.18}, "birefringence_at_long_wavelengths": 1.004, "birefringence_at_589_nm": 2.152, "abbe_number": null, "onset_of_direct_absorption_at_1_per_μm_eV": 1.25, "onset_above_band_gap_eV": 0.03, "onset_of_direct_absorption_at_10_per_μm_eV": 1.26, "direct_absorption_at_589_nm_per_μm": null, "efficiency_of_an_ideal_solar_cell_0.5_μm_thick_by_direct_absorption_percent": 25.6}, "ground_state": {"method": "r²SCAN+U+rVV10", "program": "dft", "energy_above_hull_meV_per_atom": 72, "magnetic_order": "antiferromagnetic"}, "notes_on_the_results": {"notes": ["Every transition is moved up by 0.74 eV, which makes the least direct gap 1.25 eV, as in HSE06. The band gap in HSE06 is 1.22 eV, and without phonons nothing is absorbed between the two.", "The transition across r²SCAN+U+rVV10's least direct gap is weak: its Kane energy 2|p|²/m is 0.40 eV, as a mean over polarisations. No transition at that point up to 3.0 eV higher has a mean Kane energy of 1 eV. But absorption is strong just above that gap, so the transition across the least direct gap doesn't describe the edge.", "Some polarisation reaches 1 per μm at 1.25 eV, and each has done so by 2.60 eV. But they don't all reach it at once until 3.35 eV.", "Up to 8 eV, the mean ε₂, smoothed by 0.1 eV, has 7 peaks, of which the lowest in energy and the most prominent are 11 at 1.3 eV, 2.5 at 4.5 eV, 4.0 at 6.0 eV and 4.7 at 6.8 eV.", "Light of 589 nm lies above the direct gap, so the index there is the real part of a complex one, which we haven't tested and which can change fast with the wavelength. The mean index rises by 0.4716 from 656 to 486 nm, for an Abbe number of 0.8, which doesn't count, since the crystal absorbs at or near those wavelengths.", "The mean indices, the absorption, its onsets and the efficiency are from n and k averaged over the three principal polarisations, whose permittivities are the eigenvalues of the complex tensor. The electronic permittivity is the mean of those eigenvalues in the static limit, and so needn't be the mean index squared. At 589 nm the three polarisations have indices of 0.03, 1.95 and 2.18, and coefficients 4πk/λ of 17, 1.7 and 0.05 per μm. The onsets that are given for single polarisations are for linear ones, which needn't be these. Where the polarisations differ much, a real film or powder can be far from their mean, depending on its grains' size and orientation. For the first polarisation, ε₁ is negative, and a flat face would reflect 93% of the light, so the coefficient says how fast light dies away inside the crystal, and not how much of a beam is absorbed. No mean absorption is given at that wavelength, since at least one polarisation both absorbs and has a negative ε₁, with a reflectance of over 90%, so its coefficient is no fair measure of its absorption. Strong transitions at lower photon energies push at least one polarisation's ε₁ near or below zero there. Local fields and those transitions' lifetimes would move and weaken that resonance, so the values at this wavelength are only rough.", "Sunlight (AM1.5G) offers 39.0 mA/cm² above the band gap of 1.22 eV, of which a film 500 nm thick on a mirror, with no reflection at its front, absorbs 30.2. With only the radiative loss of a perfect absorber with that gap, a film's efficiency would be 25.6%. That is as uncertain as the absorption near the edge.", "At photon energies where a polarisation has a negative ε₁ and an ε₂ under 0.05, it reflects light and hardly absorbs it, so its k counts as zero in the absorption, the onsets and the efficiency.", "The shift exceeds the gap that it corrects, so the strength of the absorption near the edge is uncertain. Where that absorption is strong, the index is uncertain too, even at long wavelengths. In a magnet one shift for all transitions is crude, and those within an ion's own shell, which colour many such crystals, are missing. Local fields would lower the index and the absorption most for light polarised perpendicular to its layers. In our tests on four layered semiconductors, that index less the one within the layers was 0.2 to 0.6 too high, so a large birefringence may be half the real one, and a small one many times too small or of the wrong sign. With uranium, spin–orbit coupling could lower the edge by anything from almost nothing to about 1.2 eV, and no value from this spectrum is corrected for that. If p, d or f levels of uranium form a band edge, spin–orbit coupling mixes them, which can brighten a weak or forbidden transition, though not one that parity forbids, and can shrink the spread between polarisations. r²SCAN+U+rVV10 misplaces the f levels of uranium, so the transitions from or to them are unreliable."]}, "run_times": {"this_property": ["HSE06 single point with band energies, with its SCF unconverged, 2 runs (16 atoms, 18 k-points, bands at 7 k-points, spin-polarised): 83 s to 2.0 min each on 32 vCPUs (Intel Xeon).", "PBEsol+U single point, 2 runs (16 atoms, 8 k-points, spin-polarised): 14 s to 2.0 min each on 4 vCPUs (AMD EPYC).", "PBEsol+U search for the lowest filling of the orbitals (16 atoms, 8 k-points, spin-polarised, light settings): 5.3 min on 4 vCPUs (Intel Xeon).", "HSE06 single point with band energies (16 atoms, 18 k-points, bands at 7 k-points, spin-polarised): 31 min on 32 vCPUs (Intel Xeon).", "r²SCAN+U+rVV10 single point with independent-particle optics, 2 runs (16 atoms, 90 k-points, spin-polarised): 17 min (1 k-point for the optics, 60 empty bands) and 41 min (121 empty bands, k·p interpolation between the k-points) on 16 vCPUs (Intel Xeon).", "Together these used 35 vCPU-hours."]}}